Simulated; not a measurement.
{"material": "P6₃/mmc Hf₂S(0001) on P2₁/c MoO₂(100)", "family": "joints between two conductors", "design": {"substrate": "MoO2", "film": "Hf2S", "fit": 1}, "method": "One abrupt interface between two stoichiometric slabs in vacuum, at 0 K, with the film strained to the substrate. Indices are on the axes of each space group's standard setting. Each crystal was relaxed beforehand in r²SCAN+rVV10 in VASP. The learned potential PET-MAD ranked its faces and endings, and with D3 chose the arrangement, and but for magnetic metals and some other magnets set the film's thinning and inner displacements and each slab's far face, which DFT holds as they are. r²SCAN+rVV10 in our DFT code (PAW, 480 eV, dipole correction) relaxed up to 6 Å on each side of the interface, and the same atoms of each slab alone, for up to three pairs of endings. The values are those of the pair with the highest work of separation less the cost of its two cuts, which is the potential's less what the bare slabs gain in DFT.", "check_against_measurements": {"summary": "The works were compared with published values for 30 pairs. The 6 pairs of solid elements, whose values rest on estimated surface energies, were 0.27 J/m² off (root mean square), but the 24 of a metal on a carbide, nitride or boride, mostly measured as liquid drops and then raised by 28% (the median by which the solid metals' calculated surface energies exceed their liquids' measured surface tensions), were 1.3 J/m² too high on average, and their differences hardly beat predicting none (1.15 against 1.26 J/m²). The work functions of 41 faces, nearly all of elements, were 0.31 eV off, and 0.11 eV too low on average. Works between other compounds, and the distance, are unchecked. About a fifth of the library was added after this comparison: most of its magnets, ordered alloys and semimetals, every crystal of over 24 atoms, and those with Pr, Nd or a noble gas.", "properties": {"work of separation": {"bar": "missed, with an error in a change of 1.18 J/m², against a bar of 0.45 and 1.44 for predicting no change", "least_change_taken_as_resolved": "1.45 J/m²"}, "contact potential": {"bar": "missed, with an error in a change of 0.41 eV, against a bar of 0.30 and 0.82 for predicting no change", "least_change_taken_as_resolved": "0.45 eV"}}}, "warnings": ["MoO₂ is taken to have no magnetic order, and so has no spin here, whether or not r²SCAN would give it a moment.", "Nothing tests how far the two crystals would react in time, or whether this interface could be grown. Other faces, endings or oxygen contents can give very different values."], "substrate": {"formula": "MoO2", "space_group": "P2_1/c", "lattice_lengths_A": [5.534, 4.865, 5.636], "face": "(100)", "cells_in_the_ending": 1, "outer_planes_before_relaxing": "O₂, Mo₂ at 0.8 Å, O₂ at 1.3 Å, O₂ at 2.4 Å", "on_the_relaxed_bare_face": "each element's outermost atom lies at a depth of 0.0 Å for O and 0.8 Å for Mo", "bare_work_function_eV": 4.32}, "film": {"formula": "Hf2S", "space_group": "P6_3/mmc", "lattice_lengths_A": [3.366, 3.366, 11.71], "face": "(0001)", "cells_in_the_ending": 1, "outer_planes_before_relaxing": "Hf, Hf at 2.3 Å", "on_the_relaxed_bare_face": "each element's outermost atom lies at a depth of 0.0 Å for Hf and 4.2 Å for S", "note": "The lattice lengths are the unstrained crystal's, and the bare levels the strained film's.", "bare_work_function_eV": 4.63}, "fit": "6 cells of Hf₂S(0001) on 2 of MoO₂(100), with [1-100] along [001], in 54.8 Å² and 108 atoms; the film is strained by −3.3% and −3.6% in the plane and +2.1% along its normal", "values": {"work_of_separation_J_per_m2": 3.89, "shortest_distance_across_A": 2.07, "contact_potential_eV": 0.31}, "standard_errors": {}, "definitions": {"work_of_separation_J_per_m2": "The energy to part the interface into two relaxed slabs, with the film still strained.", "shortest_distance_across_A": "The shortest distance between an atom of the substrate and one of the film.", "contact_potential_eV": "The film's work function less the substrate's, on the bare faces that join."}, "search": ["the learned potential PET-MAD, with D3's dispersion, relaxed 32 placings of 2 pairs of endings, and has a work of separation of 3.90 J/m² for this one", "MoO₂ ends, before relaxing and in one cell of its face, in O₂, Mo₂ at 0.8 Å, O₂ at 1.3 Å, O₂ at 2.4 Å", "Hf₂S ends, before relaxing and in one cell of its face, in Hf, Hf at 2.3 Å"], "other_endings": [], "bonding": "shortest distance across 2.07 Å (Hf–O, the film's atom first); contacts within 1.17 times their covalent radii and 0.7 Å of both atoms' shortest: Hf–O 21.9 per nm² at 2.07–2.47 Å, Hf–Mo 3.6 per nm² at 2.84 Å", "structure": {"cell_A": [[0.0, 5.636, 0.0], [-9.73, 0.0, 0.0], [0.0, 0.0, 38.4]], "symbols": "O O Mo Mo O O O O Mo Mo O O O O Mo Mo O O O O Mo Mo O O O O Mo Mo O O O O Mo Mo O O O O Mo Mo O O O O Mo Mo O O O O Mo Mo O O O O Mo Mo O O O O Mo Mo O O O O Mo Mo O O S Hf Hf S Hf Hf S Hf Hf S Hf Hf S Hf Hf S Hf Hf S Hf Hf S Hf Hf S Hf Hf S Hf Hf S Hf Hf S Hf Hf", "substrate_atoms": 72, "positions_from_the_learned_potential_A": [[-3.76, 2.23, 6.78], [-3.54, 5.05, 6.78], [-4.7, 0.65, 7.53], [-2.59, 3.47, 7.53], [-1.34, 1.95, 7.99], [-1.09, 4.76, 7.99], [-3.51, 3.89, 9.14], [-3.79, 1.07, 9.14], [-0.07, 5.14, 9.7], [-2.36, 2.32, 9.7], [-0.97, 3.47, 10.46], [-1.46, 0.66, 10.46], [-3.91, 5.1, 11.49], [-3.39, 2.28, 11.49], [-4.83, 3.41, 12.28], [-2.47, 0.6, 12.28], [-1.37, 4.67, 12.85], [-1.07, 1.85, 12.85], [-3.5, 1.04, 13.92], [-3.8, 3.85, 13.92], [-0.04, 2.29, 14.49], [-2.39, 5.11, 14.49], [-0.94, 0.59, 15.28], [-1.48, 3.41, 15.25], [-3.91, 2.25, 16.29], [-3.38, 5.07, 16.29], [-4.82, 0.57, 17.03], [-2.48, 3.38, 17.03], [-1.42, 1.8, 17.62], [-1.08, 4.62, 17.59], [-3.46, 3.84, 18.76], [-3.84, 1.03, 18.78], [-0.02, 4.93, 19.24], [-2.44, 2.28, 19.27], [-0.65, 3.05, 19.99], [-1.54, 0.43, 20.3], [-8.62, 2.23, 6.78], [-8.4, 5.05, 6.78], [-9.57, 0.65, 7.53], [-7.46, 3.47, 7.53], [-6.21, 1.95, 7.99], [-5.96, 4.76, 7.99], [-8.37, 3.89, 9.14], [-8.66, 1.07, 9.14], [-4.94, 5.14, 9.7], [-7.22, 2.32, 9.7], [-5.84, 3.47, 10.46], [-6.32, 0.66, 10.46], [-8.77, 5.1, 11.49], [-8.26, 2.28, 11.49], [-9.69, 3.41, 12.28], [-7.34, 0.6, 12.28], [-6.23, 4.67, 12.85], [-5.93, 1.85, 12.85], [-8.36, 1.04, 13.92], [-8.66, 3.85, 13.92], [-4.9, 2.29, 14.49], [-7.26, 5.11, 14.49], [-5.82, 0.59, 15.25], [-6.35, 3.41, 15.29], [-8.79, 2.27, 16.35], [-8.24, 5.09, 16.35], [-9.73, 0.59, 17.07], [-7.3, 3.41, 17.07], [-6.22, 1.8, 17.59], [-5.88, 4.61, 17.62], [-8.16, 3.88, 18.95], [-8.88, 1.07, 18.95], [-4.87, 5.1, 19.27], [-7.28, 2.11, 19.24], [-5.76, 3.25, 20.29], [-6.65, 0.23, 19.98], [-9.33, 3.09, 31.62], [-9.33, 1.22, 30.02], [-1.22, 2.16, 27.59], [-9.33, 3.12, 25.73], [-1.23, 2.15, 23.95], [-9.52, 1.45, 21.2], [-2.84, 3.09, 31.62], [-2.84, 1.22, 30.02], [-4.46, 2.16, 27.59], [-2.82, 3.06, 25.83], [-4.48, 2.11, 24.12], [-3.02, 0.97, 21.76], [-1.22, 0.28, 31.62], [-1.22, 4.03, 30.02], [-2.84, 4.98, 27.59], [-1.18, 0.29, 25.78], [-2.82, 4.93, 24.12], [-1.29, 4.15, 21.64], [-6.09, 3.09, 31.62], [-6.08, 1.22, 30.02], [-7.7, 2.16, 27.59], [-6.12, 3.11, 25.79], [-7.75, 2.23, 23.9], [-6.02, 1.33, 21.64], [-4.46, 0.28, 31.62], [-4.46, 4.03, 30.02], [-6.08, 4.98, 27.59], [-4.48, 0.25, 25.83], [-6.07, 4.97, 23.95], [-4.29, 3.79, 21.76], [-7.71, 0.28, 31.62], [-7.7, 4.03, 30.02], [-9.33, 4.98, 27.59], [-7.7, 0.31, 25.73], [-9.28, 5.05, 23.89], [-7.52, 4.26, 21.19]], "relaxed_positions_A": [[-3.76, 2.23, 6.78], [-3.54, 5.05, 6.78], [-4.7, 0.65, 7.53], [-2.59, 3.47, 7.53], [-1.34, 1.95, 7.99], [-1.09, 4.76, 7.99], [-3.51, 3.89, 9.14], [-3.79, 1.07, 9.14], [-0.07, 5.14, 9.7], [-2.36, 2.32, 9.7], [-0.97, 3.47, 10.46], [-1.46, 0.66, 10.46], [-3.91, 5.1, 11.49], [-3.39, 2.28, 11.49], [-4.83, 3.41, 12.28], [-2.47, 0.6, 12.28], [-1.37, 4.67, 12.85], [-1.07, 1.85, 12.85], [-3.5, 1.04, 13.92], [-3.8, 3.85, 13.92], [-0.04, 2.29, 14.49], [-2.39, 5.11, 14.49], [-0.94, 0.59, 15.27], [-1.49, 3.41, 15.24], [-3.92, 2.25, 16.3], [-3.38, 5.07, 16.3], [-4.83, 0.55, 17.04], [-2.47, 3.37, 17.04], [-1.44, 1.76, 17.64], [-1.05, 4.6, 17.58], [-3.43, 3.91, 18.71], [-3.87, 1.09, 18.71], [-0.01, 5.01, 19.19], [-2.47, 2.31, 19.27], [-0.69, 3.14, 19.97], [-1.52, 0.5, 20.3], [-8.62, 2.23, 6.78], [-8.4, 5.05, 6.78], [-9.57, 0.65, 7.53], [-7.46, 3.47, 7.53], [-6.21, 1.95, 7.99], [-5.96, 4.76, 7.99], [-8.37, 3.89, 9.14], [-8.66, 1.07, 9.14], [-4.94, 5.14, 9.7], [-7.22, 2.32, 9.7], [-5.84, 3.47, 10.46], [-6.32, 0.66, 10.46], [-8.77, 5.1, 11.49], [-8.26, 2.28, 11.49], [-9.69, 3.41, 12.28], [-7.34, 0.6, 12.28], [-6.23, 4.67, 12.85], [-5.93, 1.85, 12.85], [-8.36, 1.04, 13.92], [-8.66, 3.85, 13.92], [-4.9, 2.29, 14.49], [-7.26, 5.11, 14.49], [-5.81, 0.59, 15.24], [-6.36, 3.41, 15.27], [-8.81, 2.28, 16.36], [-8.22, 5.1, 16.36], [-9.73, 0.6, 17.06], [-7.3, 3.42, 17.06], [-6.24, 1.78, 17.58], [-5.85, 4.58, 17.64], [-8.19, 3.92, 18.9], [-8.84, 1.11, 18.9], [-4.83, 5.13, 19.27], [-7.29, 2.19, 19.19], [-5.78, 3.32, 20.3], [-6.61, 0.32, 19.97], [-9.33, 3.15, 31.64], [-9.33, 1.28, 30.04], [-1.22, 2.22, 27.61], [-9.32, 3.18, 25.75], [-1.22, 2.21, 23.98], [-9.55, 1.5, 21.23], [-2.84, 3.15, 31.64], [-2.84, 1.28, 30.04], [-4.46, 2.22, 27.61], [-2.82, 3.14, 25.85], [-4.47, 2.19, 24.14], [-2.93, 1.13, 21.8], [-1.22, 0.34, 31.64], [-1.22, 4.1, 30.04], [-2.84, 5.04, 27.61], [-1.17, 0.35, 25.8], [-2.83, 5.0, 24.14], [-1.34, 4.15, 21.65], [-6.09, 3.15, 31.64], [-6.08, 1.28, 30.04], [-7.7, 2.22, 27.61], [-6.13, 3.17, 25.8], [-7.75, 2.29, 23.9], [-5.96, 1.33, 21.65], [-4.46, 0.34, 31.64], [-4.46, 4.1, 30.04], [-6.08, 5.04, 27.61], [-4.48, 0.32, 25.85], [-6.08, 5.02, 23.98], [-4.37, 3.95, 21.8], [-7.71, 0.34, 31.64], [-7.7, 4.1, 30.04], [-9.33, 5.04, 27.61], [-7.71, 0.37, 25.75], [-9.28, 5.1, 23.9], [-7.48, 4.32, 21.23]], "largest_force_eV_per_A": 0.061}, "run_times": ["structure search with the learned potential PET-MAD and D3 (108 atoms): 203 s on 16 vCPUs (AMD EPYC).", "r²SCAN+rVV10 relaxation of a slab in our DFT code, 3 runs (36 to 108 atoms): 36 to 361 s each on 16 vCPUs (AMD EPYC).", "r²SCAN+rVV10 single point of a slab in our DFT code, 3 runs (36 to 108 atoms): 33 to 251 s each on 16 vCPUs (AMD EPYC)."]}